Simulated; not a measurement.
{"subject": "A step of wet etching: the Zr–O bond of Zr(OH)F₂–OZr(OH)₃, attacked in water by HCl, with 3 further water molecules", "context": "The cluster is a free molecule that stands for one site of ZrO₂, with no lattice to hold it. A metal starts with at most four neighbours here, fewer than it has in many solids, and so may react far more easily than its film. Its levels include its uptake of water, which is taken to be fast, so they aren't like for like with a nonmetal's. It can take up only the case's own few waters, which it shares with any second metal, so it may still have too few. The etchant is met in hydrochloric acid and the SC-2 clean. Clusters and etchants are crossed systematically, so this needn't be a workable etch, and one step's rate isn't a film's etch rate.", "cluster_smiles": "[OH][Zr]([OH])([OH])[O:2][Zr:1]([OH])([F])[F]", "etchant_smiles": "[ClH:3]", "numbered_atoms": "1 is the centre, 2 leaves it, and 3 or an atom like it attacks. Protons on N, O, S and halogens are free to move, so the names are of the starting forms.", "total_charge": 0, "method": {"search": "A learned potential (OrbMol-v2), with a correction for the solvent that we fitted to DFT, searched at random for the complexes, intermediates and saddles, with protons passing directly or by way of the other molecules. It kept only paths on which the named etchant breaks the named bond, though a water may bind the centre too, and which leave the cluster's other bonds whole. So an attack by another of the molecules, on another bond or on a capping group may be faster. It also left out structures with a further bridge to a metal, which can be much lower. Most of that search ran on a quicker network that we taught to copy the potential, which then refined the lowest. A second search tried more of the waters on each metal, and other ways of sharing them and their protons, at the minima and saddles of the likelier paths, and a third did so again at those that then seemed to decide the barrier. DFT converged those that seemed clearly lower, and ωB97M-V chose among them. B3LYP-D4 binds each of a metal's ligands about 10 kJ/mol more weakly than ωB97M-V. That, and its liking for H₃O⁺, were then allowed for in choosing those forms, the paths and the side wells. All structures are closed shells, so no path by way of radicals, or of the solid's own electrons and holes, was searched.", "structures_and_vibrations": "B3LYP-D4 in PySCF, in a C-PCM continuum of water with SMD's radii (but at least 2 Å for metals), then converged the lowest candidates, followed each saddle downhill to both its ends by relaxations in short steps, and gave the vibrations, by differences of its forces. Its basis is def2-SVP on H to F, and def2-TZVP on heavier atoms without the main groups' f functions, with diffuse functions on N, chalcogens and halogens. Every structure, vibration and energy here is from DFT or beyond. ", "energies": "Final energies are single points by PySCF, in the def2-TZVPD basis with density fitting, in SMD's continuum of water at 25 °C, with SMD18's radii for Br and I and at least 2 Å for each metal. Elements past Kr have def2's scalar-relativistic core potentials, and there is no other relativity, no spin–orbit coupling and no counterpoise correction. The second continuum is C-PCM, with 1.2 times the van der Waals radii (1.32 Å for H, and at least 2.4 Å for metals) and no surface tensions. The values in a vacuum are on the same structures. There most ions with two or more negative charges don't bind their last electrons, which only the basis holds in. CCSD(T) is a composite estimate of its basis limit in a vacuum, with ωB97M-V's solvation energy added: Hartree–Fock in quadruple zeta, MP2's correlation extrapolated from triple and quadruple zeta (both by PySCF), and Psi4's DLPNO-CCSD(T) less its local MP2 in triple zeta, with its normal cut-offs, but for a tight one on pairs and looser ones on triples. The bases are jun-cc-pV(n+d)Z for H, B to F and Al to Cl, cc-pwCVnZ for the d block, and aug-cc-pwCVnZ less its highest diffuse shell for the heavier p block, with core potentials from Cu on. The d block's outer cores and the heavier p block's d shells are correlated, and other cores are frozen. On 14 small reactions of ours, the local approximation was 0.014 eV (0.6% of their mean size) from canonical CCSD(T) on average, and at most 0.04 eV (3%), and bound every complex a little too weakly.", "charges_and_bond_orders": "Charges, Wiberg's bond orders (both in intrinsic atomic orbitals) and frontier levels are ωB97M-V's in SMD. Atoms are numbered by their lines in that point's own structure, and angles are in degrees.", "free_energies": "A free energy adds to each method's energy the zero-point and thermal terms of a rigid rotor and harmonic oscillator, with Grimme's free-rotor entropy for soft modes, at 1 mol/L. Each state is the lowest arrangement that was found for it, with no symmetry number or entropy of conformers, so values are for one bond. Changes of conformer and of hydrogen bonds, the moves of protons away from an intermediate's centre or within the reactants' and products' complexes, and a metal's uptake of water are all taken to be fast.", "barriers_and_rates": "The barrier is the largest rise in free energy along the path, from the separate reactants, their complex, or any intermediate that is reached before that rise's top. B3LYP-D4, with estimated thermal terms, judges which minima off the path are so reached. But where such a minimum seemed deep enough to raise the barrier, and its way in lay within about 30 kJ/mol of that top, ωB97M-V at 25 °C settles it for all methods. Every method's barrier is along the path that is lowest by ωB97M-V, which needn't be its own lowest. Rates are Eyring's, with no tunnelling or recrossing. The continuum is that of pure water at 25 °C at every temperature, which is a rough stand-in for a hot or concentrated bath, and its own entropy is counted in the energy. Bringing molecules together costs a gas's entropy here, so a barrier from the separate reactants probably grows too fast with temperature, by roughly 15 kJ/mol in 100 K, and these rates give no reliable activation energy."}, "known_errors": "These calculations missed their check against measurements, in every method. On 31 measured rates of molecules in water, ωB97M-V's barriers are 13 kJ/mol (17%) off on average, which is over a hundredfold in rate. It orders 49 of 53 clearly different pairs of molecules' rates rightly, but its differences are about as far off as the measured ones are large. Against 19 etch rates of Si, Ge and their compounds, each taken as one site's barrier, it's 27 kJ/mol (30%) off, and orders only 16 of 21 clear pairs rightly, so it doesn't predict selectivities. Its 22 activation energies are 30 kJ/mol (51%) too low on average. No molecule tested an oxidation, fluoride's attack on Si, or any bond of Si or Ge but Si–O, and nothing tested HfO₂, ZrO₂, a low-k film or any III–V compound but AlN. For metals, ωB97M-V's barriers are 15 kJ/mol (29%) too low on average for eight exchanges on dissolved Al and Ga. Against nine etch rates of metals' oxides they are 44 (54%) too low, and order only 8 of 14 clear pairs rightly. In our own tests, three new searches in place of the one, with an earlier and less thorough way of following them up, moved 102 barriers by 4 kJ/mol (6%) on average, 13 of them by over 10, and by at most 26. Converging and vibrating the structures again in a triple-zeta basis on every atom moved 21 smaller cases' barriers by 1.2 kJ/mol (1.4%) on average, and by at most 4. The forces leave out the grid's response. Adding it, on a finer grid, moved 34 structures' free energies by 0.3 kJ/mol on average (0.4% of a typical barrier), and by at most 3.", "separate_reactants": {"about": "The zero of every level is the cluster alone at 1 mol/L, and the etchant together with its waters at 1 mol/L, each in the continuum. That leaves out the coming together of Cl⁻ and H₃O⁺ from a dilute bath, whose free energy is +22 kJ/mol by ωB97M-V at 1 mol/L, from three waters round each. Its metal has taken up no more water there, so the other levels include any that it then binds.", "cluster": {"centre": "Zr6", "centre's_charge": 1.95, "centre's_neighbours": [{"atoms": "Zr6–O5", "group": "O(Zr), which leaves", "length_ang": 1.943, "bond_order": 0.98, "charge": -0.83, "hydrogen_bonds_accepted": 0}, {"atoms": "Zr6–O7", "group": "OH", "length_ang": 1.963, "bond_order": 0.93, "charge": -0.86, "hydrogen_bonds_accepted": 0, "angle_from_the_leaving_atom": 101}, {"atoms": "Zr6–F8", "group": "F", "length_ang": 1.972, "bond_order": 0.7, "charge": -0.57, "hydrogen_bonds_accepted": 0, "angle_from_the_leaving_atom": 111}, {"atoms": "Zr6–F9", "group": "F", "length_ang": 1.972, "bond_order": 0.7, "charge": -0.57, "hydrogen_bonds_accepted": 0, "angle_from_the_leaving_atom": 111}], "highest_filled_eV": -11.079, "lowest_empty_eV": 0.494}, "etchant_with_its_waters": {"molecules": "Cl⁻ + H₃O⁺ + 2 H₂O", "highest_filled_eV": -9.665}}, "mechanism": "binding first: the metal takes a new group, beside its waters or in place of one, and the bond breaks afterwards", "lowest_path_found": [{"point": "the reactants' complex", "molecules": "Zr₂H₁₁O₈F₂⁺ + Cl⁻", "free_energy_at_25_C_kJ_per_mol": {"ωB97M-V": -107.6, "PBE0-D3(BJ)": -82.7, "r²SCAN-D4": -95.1, "LC-ωPBE-D3(BJ)": -100.6, "ωB97M-V in C-PCM": -144.7}, "energy_without_thermal_terms_by_ωB97M-V_kJ_per_mol": -177.2, "centre": "Zr6", "centre's_charge": 1.88, "centre's_neighbours": [{"atoms": "Zr6–O5", "group": "O(Zr), which leaves", "length_ang": 1.957, "bond_order": 0.95, "charge": -0.81, "hydrogen_bonds_accepted": 0}, {"atoms": "Zr6–O7", "group": "OH", "length_ang": 2.012, "bond_order": 0.78, "charge": -0.84, "hydrogen_bonds_accepted": 1, "angle_from_the_leaving_atom": 102}, {"atoms": "Zr6–F8", "group": "F", "length_ang": 1.992, "bond_order": 0.67, "charge": -0.59, "hydrogen_bonds_accepted": 0, "angle_from_the_leaving_atom": 120}, {"atoms": "Zr6–F9", "group": "F", "length_ang": 1.99, "bond_order": 0.69, "charge": -0.58, "hydrogen_bonds_accepted": 0, "angle_from_the_leaving_atom": 100}, {"atoms": "Zr6–O13", "group": "OH₂", "length_ang": 2.293, "bond_order": 0.32, "charge": -0.73, "hydrogen_bonds_accepted": 0, "angle_from_the_leaving_atom": 87}]}, {"point": "saddle 1", "what": "Between the two ends of its descents, Zr6–Cl10 forms.", "unstable_mode_per_cm": "73i", "that_mode_mostly_changes": ["Zr6–Cl10"], "free_energy_at_25_C_kJ_per_mol": {"ωB97M-V": -92.3, "PBE0-D3(BJ)": -62.0, "r²SCAN-D4": -76.2, "LC-ωPBE-D3(BJ)": -86.6, "ωB97M-V in C-PCM": -123.3}, "energy_without_thermal_terms_by_ωB97M-V_kJ_per_mol": -159.8, "centre": "Zr6", "centre's_charge": 1.88, "centre's_neighbours": [{"atoms": "Zr6–O5", "group": "OH(Zr), which leaves", "length_ang": 2.101, "bond_order": 0.56, "charge": -0.81, "hydrogen_bonds_accepted": 0}, {"atoms": "Zr6–O7", "group": "OH", "length_ang": 1.97, "bond_order": 0.93, "charge": -0.84, "hydrogen_bonds_accepted": 0, "angle_from_the_leaving_atom": 133}, {"atoms": "Zr6–F8", "group": "F", "length_ang": 1.977, "bond_order": 0.71, "charge": -0.56, "hydrogen_bonds_accepted": 0, "angle_from_the_leaving_atom": 90}, {"atoms": "Zr6–F9", "group": "F", "length_ang": 1.959, "bond_order": 0.75, "charge": -0.55, "hydrogen_bonds_accepted": 0, "angle_from_the_leaving_atom": 119}, {"atoms": "Zr6–Cl10", "group": "Cl", "length_ang": 3.431, "bond_order": 0.12, "charge": -0.72, "hydrogen_bonds_accepted": 2, "angle_from_the_leaving_atom": 75}, {"atoms": "Zr6–O12", "group": "OH₂", "length_ang": 2.246, "bond_order": 0.36, "charge": -0.72, "hydrogen_bonds_accepted": 0, "angle_from_the_leaving_atom": 80}]}, {"point": "intermediate 1", "what": "an intermediate with the bond whole, and a new group other than water on the metal", "molecules": "Zr₂H₁₁O₈ClF₂", "free_energy_at_25_C_kJ_per_mol": {"ωB97M-V": -134.3, "PBE0-D3(BJ)": -99.3, "r²SCAN-D4": -115.2, "LC-ωPBE-D3(BJ)": -129.5, "ωB97M-V in C-PCM": -187.1}, "energy_without_thermal_terms_by_ωB97M-V_kJ_per_mol": -196.4, "centre": "Zr6", "centre's_charge": 1.75, "centre's_neighbours": [{"atoms": "Zr6–O5", "group": "OH(Zr), which leaves", "length_ang": 2.16, "bond_order": 0.48, "charge": -0.82, "hydrogen_bonds_accepted": 0}, {"atoms": "Zr6–O7", "group": "OH", "length_ang": 2.035, "bond_order": 0.72, "charge": -0.82, "hydrogen_bonds_accepted": 1, "angle_from_the_leaving_atom": 87}, {"atoms": "Zr6–F8", "group": "F", "length_ang": 1.977, "bond_order": 0.71, "charge": -0.56, "hydrogen_bonds_accepted": 0, "angle_from_the_leaving_atom": 92}, {"atoms": "Zr6–F9", "group": "F", "length_ang": 1.988, "bond_order": 0.69, "charge": -0.57, "hydrogen_bonds_accepted": 0, "angle_from_the_leaving_atom": 172}, {"atoms": "Zr6–Cl10", "group": "Cl", "length_ang": 2.556, "bond_order": 0.61, "charge": -0.59, "hydrogen_bonds_accepted": 0, "angle_from_the_leaving_atom": 88}, {"atoms": "Zr6–O12", "group": "OH₂", "length_ang": 2.269, "bond_order": 0.34, "charge": -0.73, "hydrogen_bonds_accepted": 0, "angle_from_the_leaving_atom": 86}]}, {"point": "saddle 2", "what": "Between the two ends of its descents, Zr6–O5 breaks.", "unstable_mode_per_cm": "65i", "that_mode_mostly_changes": ["O5–Zr6"], "free_energy_at_25_C_kJ_per_mol": {"ωB97M-V": -82.0, "PBE0-D3(BJ)": -52.7, "r²SCAN-D4": -67.3, "LC-ωPBE-D3(BJ)": -75.5, "ωB97M-V in C-PCM": -125.4}, "energy_without_thermal_terms_by_ωB97M-V_kJ_per_mol": -137.2, "centre": "Zr6", "centre's_charge": 1.76, "centre's_neighbours": [{"atoms": "Zr6–O5", "group": "OH(Zr), which leaves", "length_ang": 3.364, "bond_order": 0.04, "charge": -0.83, "hydrogen_bonds_accepted": 0}, {"atoms": "Zr6–O7", "group": "OH", "length_ang": 1.96, "bond_order": 0.96, "charge": -0.81, "hydrogen_bonds_accepted": 0, "angle_from_the_leaving_atom": 174}, {"atoms": "Zr6–F8", "group": "F", "length_ang": 1.989, "bond_order": 0.68, "charge": -0.58, "hydrogen_bonds_accepted": 0, "angle_from_the_leaving_atom": 82}, {"atoms": "Zr6–F9", "group": "F", "length_ang": 2.036, "bond_order": 0.56, "charge": -0.57, "hydrogen_bonds_accepted": 1, "angle_from_the_leaving_atom": 81}, {"atoms": "Zr6–Cl10", "group": "Cl", "length_ang": 2.532, "bond_order": 0.64, "charge": -0.56, "hydrogen_bonds_accepted": 1, "angle_from_the_leaving_atom": 66}, {"atoms": "Zr6–O12", "group": "OH", "length_ang": 2.043, "bond_order": 0.7, "charge": -0.83, "hydrogen_bonds_accepted": 1, "angle_from_the_leaving_atom": 75}]}, {"point": "the products' complex", "molecules": "ZrH₅O₃ClF₂ + ZrH₆O₅", "free_energy_at_25_C_kJ_per_mol": {"ωB97M-V": -94.1, "PBE0-D3(BJ)": -70.0, "r²SCAN-D4": -82.4, "LC-ωPBE-D3(BJ)": -92.3, "ωB97M-V in C-PCM": -144.9}, "energy_without_thermal_terms_by_ωB97M-V_kJ_per_mol": -154.0, "centre": "Zr6", "centre's_charge": 1.75, "centre's_neighbours": [{"atoms": "Zr6–O5", "group": "OH(Zr), which leaves", "length_ang": 4.292, "bond_order": 0, "charge": -0.84, "hydrogen_bonds_accepted": 1}, {"atoms": "Zr6–O7", "group": "OH", "length_ang": 2.034, "bond_order": 0.72, "charge": -0.82, "hydrogen_bonds_accepted": 1}, {"atoms": "Zr6–F8", "group": "F", "length_ang": 1.975, "bond_order": 0.71, "charge": -0.56, "hydrogen_bonds_accepted": 0}, {"atoms": "Zr6–F9", "group": "F", "length_ang": 1.974, "bond_order": 0.72, "charge": -0.56, "hydrogen_bonds_accepted": 0}, {"atoms": "Zr6–Cl10", "group": "Cl", "length_ang": 2.543, "bond_order": 0.64, "charge": -0.58, "hydrogen_bonds_accepted": 0}, {"atoms": "Zr6–O12", "group": "OH₂", "length_ang": 2.22, "bond_order": 0.39, "charge": -0.73, "hydrogen_bonds_accepted": 0}, {"atoms": "Zr6–O13", "group": "OH₂", "length_ang": 2.22, "bond_order": 0.4, "charge": -0.72, "hydrogen_bonds_accepted": 0}]}], "barrier": {"at_25_C_kJ_per_mol": {"ωB97M-V": 52.4, "PBE0-D3(BJ)": 46.5, "r²SCAN-D4": 48.1, "LC-ωPBE-D3(BJ)": 54.0, "ωB97M-V in C-PCM": 61.6}, "range_over_the_methods_kJ_per_mol": 15.1, "that_range_as_percent_of_ωB97M-V's_barrier": 29, "by_ωB97M-V_it_runs": "from intermediate 1 to saddle 2", "its_parts_by_ωB97M-V_kJ_per_mol": {"energy_in_a_vacuum": 63.8, "the_continuum": -4.7, "zero_point_energy": -5.5, "thermal_enthalpy": 0.5, "minus_T_times_entropy": -1.8}, "the_same_rise_by_the_structures'_B3LYP-D4_kJ_per_mol": 52.0}, "rates": [{"celsius": 25, "barrier_by_ωB97M-V_kJ_per_mol": 52.4, "log10_of_the_rate_per_second_with_1_mol_per_L_of_etchant_with_its_parts_together": {"ωB97M-V": 3.6, "PBE0-D3(BJ)": 4.6, "r²SCAN-D4": 4.4, "LC-ωPBE-D3(BJ)": 3.3, "ωB97M-V in C-PCM": 2.0}}, {"celsius": 80, "barrier_by_ωB97M-V_kJ_per_mol": 52.2, "log10_of_the_rate_per_second_with_1_mol_per_L_of_etchant_with_its_parts_together": {"ωB97M-V": 5.1, "PBE0-D3(BJ)": 6.0, "r²SCAN-D4": 5.7, "LC-ωPBE-D3(BJ)": 4.9, "ωB97M-V in C-PCM": 3.7}}], "another_path": {"mechanism": "binding first: the metal takes a new group, beside its waters or in place of one, and the bond breaks afterwards", "points": ["the reactants' complex", "saddle 1", "intermediate 1", {"point": "saddle 3", "what": "Between the two ends of its descents, H17 moves from O11 to O5.", "unstable_mode_per_cm": "1096i", "that_mode_mostly_changes": ["O5–H17", "O11–H17"], "free_energy_at_25_C_kJ_per_mol": {"ωB97M-V": -64.8, "PBE0-D3(BJ)": -37.2, "r²SCAN-D4": -56.3, "LC-ωPBE-D3(BJ)": -62.7, "ωB97M-V in C-PCM": -111.3}, "energy_without_thermal_terms_by_ωB97M-V_kJ_per_mol": -118.5, "centre": "Zr6", "centre's_charge": 1.68, "centre's_neighbours": [{"atoms": "Zr6–O5", "group": "OH(Zr), which leaves", "length_ang": 2.268, "bond_order": 0.34, "charge": -0.78, "hydrogen_bonds_accepted": 1}, {"atoms": "Zr6–O7", "group": "OH", "length_ang": 2.074, "bond_order": 0.64, "charge": -0.83, "hydrogen_bonds_accepted": 1, "angle_from_the_leaving_atom": 85}, {"atoms": "Zr6–F8", "group": "F", "length_ang": 2.002, "bond_order": 0.65, "charge": -0.6, "hydrogen_bonds_accepted": 0, "angle_from_the_leaving_atom": 86}, {"atoms": "Zr6–F9", "group": "F", "length_ang": 2.068, "bond_order": 0.51, "charge": -0.59, "hydrogen_bonds_accepted": 1, "angle_from_the_leaving_atom": 84}, {"atoms": "Zr6–Cl10", "group": "Cl", "length_ang": 2.574, "bond_order": 0.59, "charge": -0.61, "hydrogen_bonds_accepted": 0, "angle_from_the_leaving_atom": 80}, {"atoms": "Zr6–O12", "group": "OH", "length_ang": 1.968, "bond_order": 0.95, "charge": -0.82, "hydrogen_bonds_accepted": 0, "angle_from_the_leaving_atom": 173}], "other_changing_bonds": [{"atoms": "O5–H17", "length_ang": 1.222, "bond_order": 0.4}, {"atoms": "O11–H17", "length_ang": 1.21, "bond_order": 0.41}]}, {"point": "intermediate 2", "what": "an intermediate with the bond whole, and a new group other than water on the metal", "molecules": "Zr₂H₁₁O₈ClF₂", "free_energy_at_25_C_kJ_per_mol": {"ωB97M-V": -92.4, "PBE0-D3(BJ)": -60.1, "r²SCAN-D4": -76.9, "LC-ωPBE-D3(BJ)": -85.5, "ωB97M-V in C-PCM": -130.8}, "energy_without_thermal_terms_by_ωB97M-V_kJ_per_mol": -151.7, "centre": "Zr6", "centre's_charge": 1.71, "centre's_neighbours": [{"atoms": "Zr6–O5", "group": "OH₂(Zr), which leaves", "length_ang": 2.519, "bond_order": 0.18, "charge": -0.67, "hydrogen_bonds_accepted": 0}, {"atoms": "Zr6–O7", "group": "OH", "length_ang": 2.061, "bond_order": 0.66, "charge": -0.84, "hydrogen_bonds_accepted": 1, "angle_from_the_leaving_atom": 81}, {"atoms": "Zr6–F8", "group": "F", "length_ang": 2.038, "bond_order": 0.56, "charge": -0.57, "hydrogen_bonds_accepted": 1, "angle_from_the_leaving_atom": 82}, {"atoms": "Zr6–F9", "group": "F", "length_ang": 1.992, "bond_order": 0.67, "charge": -0.59, "hydrogen_bonds_accepted": 0, "angle_from_the_leaving_atom": 79}, {"atoms": "Zr6–Cl10", "group": "Cl", "length_ang": 2.56, "bond_order": 0.61, "charge": -0.59, "hydrogen_bonds_accepted": 0, "angle_from_the_leaving_atom": 77}, {"atoms": "Zr6–O12", "group": "OH", "length_ang": 1.96, "bond_order": 0.97, "charge": -0.81, "hydrogen_bonds_accepted": 0, "angle_from_the_leaving_atom": 175}]}, {"point": "saddle 4", "what": "Between the two ends of its descents, Zr6–O5 breaks.", "unstable_mode_per_cm": "73i", "that_mode_mostly_changes": ["O5–Zr6"], "free_energy_at_25_C_kJ_per_mol": {"ωB97M-V": -86.4, "PBE0-D3(BJ)": -57.1, "r²SCAN-D4": -72.0, "LC-ωPBE-D3(BJ)": -80.0, "ωB97M-V in C-PCM": -126.7}, "energy_without_thermal_terms_by_ωB97M-V_kJ_per_mol": -140.6, "centre": "Zr6", "centre's_charge": 1.75, "centre's_neighbours": [{"atoms": "Zr6–O5", "group": "OH₂(Zr), which leaves", "length_ang": 3.119, "bond_order": 0.05, "charge": -0.69, "hydrogen_bonds_accepted": 0}, {"atoms": "Zr6–O7", "group": "OH", "length_ang": 2.039, "bond_order": 0.72, "charge": -0.84, "hydrogen_bonds_accepted": 1, "angle_from_the_leaving_atom": 75}, {"atoms": "Zr6–F8", "group": "F", "length_ang": 2.035, "bond_order": 0.56, "charge": -0.57, "hydrogen_bonds_accepted": 1, "angle_from_the_leaving_atom": 80}, {"atoms": "Zr6–F9", "group": "F", "length_ang": 2.003, "bond_order": 0.64, "charge": -0.58, "hydrogen_bonds_accepted": 1, "angle_from_the_leaving_atom": 61}, {"atoms": "Zr6–Cl10", "group": "Cl", "length_ang": 2.521, "bond_order": 0.67, "charge": -0.57, "hydrogen_bonds_accepted": 0, "angle_from_the_leaving_atom": 84}, {"atoms": "Zr6–O12", "group": "OH", "length_ang": 1.958, "bond_order": 0.97, "charge": -0.81, "hydrogen_bonds_accepted": 0, "angle_from_the_leaving_atom": 171}]}, "the products' complex"], "barrier_at_25_C_kJ_per_mol": {"ωB97M-V": 69.6, "PBE0-D3(BJ)": 62.1, "r²SCAN-D4": 59.0, "LC-ωPBE-D3(BJ)": 66.8, "ωB97M-V in C-PCM": 75.8}}, "other_minima": [{"point": "intermediate 3", "what": "an intermediate with the bond whole, and a new group other than water on the metal", "molecules": "Zr₂H₁₁O₈ClF₂", "free_energy_at_25_C_kJ_per_mol": {"ωB97M-V": -133.0, "PBE0-D3(BJ)": -96.6, "r²SCAN-D4": -115.4, "LC-ωPBE-D3(BJ)": -122.8, "ωB97M-V in C-PCM": -183.9}, "energy_without_thermal_terms_by_ωB97M-V_kJ_per_mol": -195.6, "centre": "Zr6", "centre's_charge": 1.66, "centre's_neighbours": [{"atoms": "Zr6–O5", "group": "O(Zr), which leaves", "length_ang": 1.961, "bond_order": 0.95, "charge": -0.79, "hydrogen_bonds_accepted": 0}, {"atoms": "Zr6–O7", "group": "OH", "length_ang": 2.061, "bond_order": 0.67, "charge": -0.84, "hydrogen_bonds_accepted": 1, "angle_from_the_leaving_atom": 95}, {"atoms": "Zr6–F8", "group": "F", "length_ang": 2.008, "bond_order": 0.64, "charge": -0.6, "hydrogen_bonds_accepted": 0, "angle_from_the_leaving_atom": 98}, {"atoms": "Zr6–F9", "group": "F", "length_ang": 2.073, "bond_order": 0.5, "charge": -0.61, "hydrogen_bonds_accepted": 1, "angle_from_the_leaving_atom": 93}, {"atoms": "Zr6–Cl10", "group": "Cl", "length_ang": 2.553, "bond_order": 0.63, "charge": -0.59, "hydrogen_bonds_accepted": 0, "angle_from_the_leaving_atom": 101}, {"atoms": "Zr6–O12", "group": "OH₂", "length_ang": 2.37, "bond_order": 0.26, "charge": -0.71, "hydrogen_bonds_accepted": 0, "angle_from_the_leaving_atom": 175}]}], "ways_into_side_wells": [{"from": "the reactants' complex", "to": "intermediate 3", "point": "saddle 5", "what": "Between the two ends of its descents, Zr6–Cl10 forms.", "unstable_mode_per_cm": "67i", "that_mode_mostly_changes": ["Zr6–Cl10"], "free_energy_at_25_C_kJ_per_mol": {"ωB97M-V": -99.3, "PBE0-D3(BJ)": -69.3, "r²SCAN-D4": -84.0, "LC-ωPBE-D3(BJ)": -91.3, "ωB97M-V in C-PCM": -146.3}, "energy_without_thermal_terms_by_ωB97M-V_kJ_per_mol": -159.9, "centre": "Zr6", "centre's_charge": 1.81, "centre's_neighbours": [{"atoms": "Zr6–O5", "group": "O(Zr), which leaves", "length_ang": 1.982, "bond_order": 0.84, "charge": -0.81, "hydrogen_bonds_accepted": 0}, {"atoms": "Zr6–O7", "group": "OH", "length_ang": 1.988, "bond_order": 0.88, "charge": -0.85, "hydrogen_bonds_accepted": 0, "angle_from_the_leaving_atom": 109}, {"atoms": "Zr6–F8", "group": "F", "length_ang": 1.996, "bond_order": 0.64, "charge": -0.6, "hydrogen_bonds_accepted": 0, "angle_from_the_leaving_atom": 134}, {"atoms": "Zr6–F9", "group": "F", "length_ang": 1.983, "bond_order": 0.7, "charge": -0.57, "hydrogen_bonds_accepted": 0, "angle_from_the_leaving_atom": 102}, {"atoms": "Zr6–Cl10", "group": "Cl", "length_ang": 3.533, "bond_order": 0.11, "charge": -0.73, "hydrogen_bonds_accepted": 2, "angle_from_the_leaving_atom": 73}, {"atoms": "Zr6–O13", "group": "OH₂", "length_ang": 2.303, "bond_order": 0.32, "charge": -0.73, "hydrogen_bonds_accepted": 0, "angle_from_the_leaving_atom": 84}]}], "net_reaction": {"about": "That bond's reaction with the neutral reagent, between separate molecules in the continuum with no explicit water, each at 1 mol/L but for water, which is pure. Against eight measured equilibria, ωB97M-V's net reactions are 28 kJ/mol (109%) too favourable for the four in which HF replaces a borate's OH, and 6 (47%) off on average for the rest.", "smiles": "Cl + [OH][Zr]([OH])([OH])[O][Zr]([OH])([F])[F] >> [OH][Zr]([F])([F])[Cl] + [OH][Zr]([OH])([OH])[OH]", "free_energy_at_25_C_kJ_per_mol": {"ωB97M-V": -19.2, "PBE0-D3(BJ)": -20.3, "r²SCAN-D4": -18.7, "LC-ωPBE-D3(BJ)": -17.4, "CCSD(T)": -13.9, "ωB97M-V in C-PCM": -22.7}, "energy_without_thermal_terms_by_ωB97M-V_kJ_per_mol": -1.1}, "other_saddles_or_held_points": {"about": "These are the structures' own B3LYP-D4 energies, with no thermal terms, above the reactants' complex. None is on the paths above.", "list": [{"between": ["the reactants' complex", "intermediate 2"], "is_a_saddle": true, "energy_kJ_per_mol": 64.6, "changing_bonds_ang": ["Zr–Cl 3.29"]}]}, "starts_in_the_search": 10947, "series": ["M(OH)F₂–OM(OH)₃, in which what changes is the element M", "Zr(OH)F₂–OZr(OH)₃ with each etchant"], "structures_ang": {"the separate cluster": ["O 0.223 2.885 -0.393", "Zr -0.241 1.010 -0.826", "O 1.394 -0.092 -1.196", "O -1.429 1.074 -2.418", "O -1.069 0.024 0.686", "Zr -0.503 -1.478 1.780", "O 1.194 -1.950 0.912", "F -1.767 -2.981 1.608", "F -0.160 -0.904 3.635", "H 0.489 3.248 0.464", "H 2.247 0.237 -1.514", "H -1.834 0.324 -2.876", "H 1.455 -1.398 0.137"], "the reactants' complex": ["O 0.813 1.855 0.673", "Zr 1.044 0.100 -0.327", "O 2.561 -0.491 1.370", "O 1.298 -2.098 -0.914", "O -0.539 0.436 -1.481", "Zr -2.408 0.939 -1.185", "O -2.809 0.012 0.555", "F -3.186 2.497 -2.153", "F -3.312 -0.349 -2.403", "Cl -0.098 -3.956 1.034", "O 2.583 0.441 -1.506", "O -0.338 -0.903 1.192", "O -1.619 2.651 0.121", "H 1.308 2.190 1.434", "H 3.356 -0.982 1.103", "H 2.180 -2.409 -1.174", "H -3.399 0.300 1.267", "H 2.211 -0.954 2.149", "H 3.370 0.048 -1.904", "H -1.290 -0.628 1.073", "H 0.898 -2.807 -0.332", "H -0.329 -1.895 1.245", "H -0.672 2.459 0.418", "H -1.622 3.544 -0.255"], "saddle 1": ["O -0.907 -2.756 1.480", "Zr -0.678 -1.568 -0.101", "O -2.386 -0.446 -0.046", "O 1.563 -2.016 -0.387", "O 0.283 -0.088 1.244", "Zr 0.606 1.988 1.236", "O 1.132 3.254 -0.178", "F 2.267 1.745 2.280", "F -0.160 3.059 2.687", "Cl 2.871 0.730 -1.013", "O -1.068 -2.877 -1.505", "O -1.494 1.926 0.444", "O -0.041 0.022 -1.691", "H -0.872 -2.521 2.418", "H -3.057 -0.495 -0.743", "H 1.795 -2.648 -1.088", "H 1.692 2.970 -0.920", "H 0.681 -0.531 2.011", "H -1.947 1.041 0.227", "H -0.914 -3.330 -2.342", "H 2.131 -1.216 -0.536", "H -1.817 2.599 -0.175", "H 0.900 0.330 -1.623", "H -0.580 0.830 -1.679"], "intermediate 1": ["O -1.069 1.813 -0.535", "Zr -1.432 0.191 0.656", "O -2.908 -0.634 -0.403", "O 0.487 0.740 1.791", "O 0.031 -1.076 -0.356", "Zr 1.850 -0.698 -1.457", "O 2.447 0.450 0.115", "F 2.620 -2.430 -0.895", "F 3.399 -0.143 -2.573", "Cl 0.748 -1.758 -3.505", "O -2.461 0.991 2.142", "O 0.806 1.176 -2.194", "O -1.315 -1.652 2.091", "H 0.051 1.487 -1.584", "H -2.881 -1.157 -1.215", "H 0.501 1.608 2.222", "H 3.037 1.213 0.038", "H -0.297 -1.984 -0.455", "H 0.462 1.196 -3.101", "H -2.513 1.026 3.106", "H 1.309 0.688 1.204", "H -0.881 2.683 -0.152", "H -0.543 -2.237 2.022", "H -1.449 -1.492 3.039"], "saddle 2": ["O 0.349 -1.541 -0.680", "Zr -1.593 -0.403 -0.600", "O -2.307 -1.147 -2.292", "O -2.184 -2.481 0.316", "O -0.576 1.181 -1.249", "Zr 2.467 1.657 0.103", "O 4.175 2.103 0.954", "F 2.799 2.514 -1.661", "F 1.593 0.651 1.642", "Cl 0.805 3.504 0.591", "O -3.247 0.438 0.135", "O 2.546 -0.184 -0.781", "O -0.848 -0.249 1.561", "H 1.231 -1.036 -0.711", "H -2.753 -1.955 -2.579", "H -3.009 -2.881 -0.006", "H 4.548 1.729 1.766", "H -0.474 2.042 -0.812", "H 0.479 -2.330 -0.132", "H -3.414 0.855 0.990", "H -2.212 -2.552 1.284", "H 2.933 -0.266 -1.666", "H 0.084 0.078 1.657", "H -1.393 0.272 2.172"], "the products' complex": ["O 0.541 -1.046 1.778", "Zr 0.920 0.969 1.766", "O 0.324 2.175 3.260", "O -1.288 0.973 1.191", "O 1.123 1.753 -0.117", "Zr -1.097 -1.318 -2.132", "O -2.164 -0.811 -0.476", "F -2.171 -0.512 -3.580", "F -1.984 -3.080 -2.207", "Cl 0.718 -2.095 -3.735", "O 2.810 0.929 2.243", "O -0.216 0.718 -2.031", "O 0.482 -1.862 -0.669", "H 1.123 -1.631 2.286", "H -0.610 2.359 3.436", "H -1.696 1.823 0.964", "H -2.669 -1.464 0.031", "H 2.003 2.032 -0.412", "H 0.331 1.134 -1.270", "H 3.758 0.869 2.402", "H -1.642 0.291 0.530", "H -0.483 1.428 -2.635", "H 1.393 -2.063 -0.933", "H 0.494 -1.570 0.309"], "saddle 3": ["O 0.659 -2.731 -1.467", "Zr -0.047 -1.970 0.169", "O -0.690 -3.550 1.133", "O -1.761 -1.115 -0.938", "O 1.040 0.194 -0.530", "Zr 0.242 2.310 -0.356", "O -0.226 1.790 1.596", "F 2.099 2.814 0.199", "F -1.563 1.432 -0.855", "Cl 0.917 2.277 -2.840", "O 1.827 -1.380 1.021", "O -0.445 4.152 -0.456", "O -0.913 -0.636 1.720", "H 0.375 2.028 2.318", "H -0.696 -4.482 0.869", "H -1.872 -1.410 -1.857", "H 1.677 -0.401 0.326", "H 1.471 0.044 -1.387", "H 0.907 -2.769 -2.398", "H 1.880 -1.166 1.966", "H -1.764 -0.110 -0.947", "H -0.602 4.996 -0.893", "H -0.649 0.368 1.722", "H -1.867 -0.686 1.886"], "intermediate 2": ["O 0.556 1.794 -1.090", "Zr 0.098 -0.225 -2.045", "O 1.334 -0.073 -3.586", "O 1.805 -0.702 -0.675", "O -1.123 -0.323 0.121", "Zr -0.265 0.091 2.453", "O 1.244 -1.141 1.778", "F 0.744 1.582 1.499", "F -1.442 -1.490 2.742", "Cl -2.344 1.580 2.339", "O -0.427 -2.136 -2.145", "O 0.251 0.472 4.305", "O -1.535 0.669 -2.741", "H -1.521 -1.213 0.158", "H 1.355 0.600 -4.281", "H 2.568 -0.103 -0.692", "H 1.234 -2.086 1.990", "H -1.900 1.560 -2.664", "H -0.047 0.196 5.183", "H -0.926 -2.735 -1.574", "H 1.611 -0.907 0.311", "H -0.052 2.521 -1.298", "H -1.883 0.281 0.016", "H 0.667 1.789 -0.103"], "saddle 4": ["O 0.233 1.799 -0.957", "Zr 0.040 -0.168 -2.095", "O 1.500 0.154 -3.415", "O 1.684 -0.646 -0.626", "O -1.267 -0.544 -0.181", "Zr -0.240 0.133 2.685", "O 1.201 -1.065 1.883", "F 0.667 1.610 1.619", "F -1.962 0.929 2.043", "Cl -1.504 -1.952 3.324", "O -0.371 -2.080 -2.454", "O 0.170 0.772 4.490", "O -1.468 0.742 -3.018", "H -1.769 -1.374 -0.140", "H 1.570 0.859 -4.074", "H 2.508 -0.137 -0.684", "H 1.235 -2.017 2.059", "H -1.780 1.656 -3.044", "H 0.879 0.495 5.090", "H -0.941 -2.714 -1.999", "H 1.508 -0.818 0.360", "H 0.425 1.770 0.016", "H -1.842 0.144 0.201", "H -0.474 2.451 -1.082"], "intermediate 3": ["O -0.028 -1.259 1.452", "Zr 0.860 -1.456 -0.626", "O 2.097 -1.388 -2.180", "O 1.902 0.482 0.142", "O -0.654 -0.322 -1.217", "Zr -1.699 1.221 -0.608", "O -1.881 0.544 1.330", "F -3.518 0.549 -1.128", "F -0.003 2.269 -0.039", "Cl -1.704 2.671 -2.710", "O 0.185 -3.314 -0.855", "O -2.845 3.095 0.283", "O 2.547 -2.297 0.757", "H -2.775 3.964 -0.144", "H 2.775 -0.781 -2.505", "H 1.272 1.251 0.105", "H -2.071 1.094 2.103", "H 3.048 -3.057 0.418", "H -2.777 3.258 1.238", "H -0.431 -3.862 -0.351", "H 2.701 0.756 -0.334", "H -0.750 -0.549 1.536", "H 3.208 -1.672 1.099", "H 0.542 -1.198 2.234"], "saddle 5": ["O 0.961 1.835 0.403", "Zr 1.215 -0.048 -0.307", "O 2.888 -0.559 1.219", "O 1.115 -2.335 -0.437", "O -0.446 -0.087 -1.340", "Zr -2.385 0.280 -1.151", "O -2.886 1.728 -2.417", "F -3.704 0.075 0.332", "F -3.184 -1.127 -2.298", "Cl -1.759 -2.797 0.467", "O 2.663 0.114 -1.644", "O 0.066 -0.653 1.621", "O -1.679 1.942 0.279", "H 1.472 2.296 1.084", "H 3.770 -0.165 1.125", "H 0.207 -2.684 -0.213", "H -2.551 2.634 -2.345", "H 2.697 -0.595 2.171", "H 3.628 0.166 -1.653", "H -0.409 0.091 2.026", "H 1.747 -2.855 0.085", "H -0.622 -1.349 1.434", "H -0.689 2.023 0.424", "H -2.113 2.069 1.136"]}, "run_times": ["search by a learned potential (OrbMol-v2) plus a model of solvation (24 atoms): 660 s on 32 vCPUs (Intel Xeon).", "convergence of saddles, with the descents to their ends, by B3LYP-D4 in C-PCM water, in PySCF, 7 runs (24 atoms): 649 to 1,985 s each on 16 vCPUs (AMD EPYC, Intel Xeon).", "relaxation of the lowest candidates by B3LYP-D4 in C-PCM water, in PySCF, 6 runs (24 atoms): 468 to 1,004 s each on 16 vCPUs (AMD EPYC, Intel Xeon).", "search by a learned potential (OrbMol-v2) plus a model of solvation, 6 runs (11 to 24 atoms): 117 to 1,406 s each on 16 vCPUs (AMD EPYC, Intel Xeon).", "vibrations by B3LYP-D4 in C-PCM water, in PySCF, 11 runs (24 atoms): 497 to 737 s each on 32 vCPUs (AMD EPYC, Intel Xeon).", "def2-TZVPD single points in PySCF, in four functionals in SMD water, and in ωB97M-V also in C-PCM and a vacuum, 13 runs (24 atoms): 552 to 1,168 s each on 8 vCPUs (AMD EPYC, Intel Xeon).", "relaxation of the lowest candidates by B3LYP-D4 in C-PCM water, in PySCF (13 atoms): 307 s on 8 vCPUs (AMD EPYC).", "vibrations by B3LYP-D4 in C-PCM water, in PySCF (13 atoms): 209 s on 16 vCPUs (AMD EPYC).", "relaxation of the lowest candidates by B3LYP-D4 in C-PCM water, in PySCF, 4 runs (2 to 11 atoms): 16 to 324 s each on 4 vCPUs (AMD EPYC, Intel Xeon).", "vibrations by B3LYP-D4 in C-PCM water, in PySCF, 4 runs (2 to 11 atoms): 7 to 170 s each on 4 vCPUs (AMD EPYC).", "search by a learned potential (OrbMol-v2) plus a model of solvation, 3 runs (2 to 9 atoms): 9 to 228 s each on 4 vCPUs (AMD EPYC, Intel Xeon).", "def2-TZVPD single points in PySCF, in four functionals in SMD water, and in ωB97M-V also in C-PCM and a vacuum, 5 runs (2 to 13 atoms): 9 to 458 s each on 4 vCPUs (AMD EPYC)."]}